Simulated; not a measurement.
{"property": "hyperfine couplings of a paramagnetic defect, as ESR and ENDOR would see them", "host": "β-Ga₂O₃", "formula": "Ga2O3", "defect": "C on a site of O next to Ca on a site of Ga", "symbol": "C_O–Ca_Ga", "charge": 0, "spin_S": "1/2", "lies_on": "site 1 of O's 3 kinds (3 Ga at a mean 1.91 Å in the crystal) and site 2 of Ga's 2 kinds (6 O at a mean 2.00 Å in the crystal)", "method": "Every coupling is calculated by DFT, and not measured, in the plane-wave PAW program VASP 6.6.1 (a patched build), with the tensors as in Szász, Hornos, Marsman and Gali (Phys. Rev. B 88, 075202). Each is under its method's name: the screened hybrid HSE06; DD-PBE0, an unscreened hybrid with a share of 1/ε∞ = 0.265 of exact exchange (with ε∞ from r²SCAN in our DFT code); the meta-GGA r²SCAN; or the GGA PBEsol. With less exact exchange a trapped carrier tends to spread further. The cell has 170 sites, on r²SCAN's lattice from our DFT code, with the Γ point alone, a cutoff of 405 eV and the PAW files C, Ca_sv_GW, Ga_d_GW and O. The starting structure and the spin came from an earlier search over sites, shapes and spins, in r²SCAN and HSE06 in our DFT code. HSE06 relaxed it at that spin, aiming at forces under 0.05 eV/Å. Each method was then made self-consistent at that one structure and spin, from HSE06's orbitals. The contact term includes VASP's perturbative term for the core's polarisation at C and O, which VASP finds with a GGA's potential in every method. It leaves out the frozen core's polarisation at Ca and Ga. The calculation is scalar-relativistic, with no spin–orbit coupling, and so has no g shift and no orbital term. It has no vibrations either. Nuclear spins, moments and abundances are from EasySpin's table, after Stone (IAEA INDC(NDS)-0658 and 0650).", "lab_check": "For nuclei other than transition-metal guests' own, the method passed its check against 73 measured couplings of 45 centres: HSE06's median error in a coupling's size was 7%, with 65 within 30%. DD-PBE0's was 7%, r²SCAN's 10% and PBEsol's 19%. HSE06's median error in 16 measured quadrupole couplings' sizes was 8%, and 58 of 71 centres had the point group of their source's model. Signs weren't checked, and many of the measured values were read from abstracts or from others' tables. Another 8 measured centres have no finished calculation.", "known_error": "In tests in HSE06 on a few centres, the largest coupling of the atom with the most spin changed by up to 7% in a cell twice as large (5 centres, in SiC, AlN, Si₃N₄ and HfO₂), by up to 3% with a higher cutoff and finer grids (9 centres), and by under 1% when relaxed further (10). In the first two of those tests, weaker couplings changed by up to 11% and 6%. All of those were at the Γ point. For five more centres in smaller cells of InGaZnO₄, In₂O₃ and ZnO, three of them at a mean-value point, the higher cutoff and finer grids changed none by over 4%. In narrower gaps the spin reaches further, and the errors are larger: for Se⁺ in Si, in PBEsol, 512 sites on a mesh changed the nearest Si's coupling by about 20%, and a weaker one by over a factor of two. Each PAW file was tested on a few small radicals or free ions, against all-electron X2C in PySCF in the same functional, with the coupling's operator by our own code. Each isotope below has VASP's error in a for the worst test with s-like spin, and for the worst with pure p or d spin, whose a comes from polarisation alone, where there was such a test. Those errors are percentages of the all-electron HSE06 value, and a positive one lies on the side away from zero. With p or d spin, much of r²SCAN's and PBEsol's difference from HSE06 in a is this error in the core's treatment, so b and the atoms' spins compare the functionals more fairly. The field gradients weren't tested in that way. Quadrupole couplings of B, Zn, Ga, Ge and In may be somewhat off. Searching 61 defects again, with three times the random moves, found a lower state at 7 of their 183 stable charges (4%).", "definitions": "Couplings are for H = S·A·I, with the state's whole spin S, and include the sign of the isotope's magnetic moment. The isotropic part a is the contact term. The axial part b is half of the dipolar principal value of largest size, so an axial tensor has a + 2b along its axis and a − b across it. At g = 2, 28.0 MHz splits a line by 1 mT. Vzz is the electric field gradient's principal value of largest size, and η is |Vxx − Vyy|/|Vzz|. In the methods other than HSE06, b and Vzz are from the principal values whose axes lie nearest to HSE06's. An atom's spin is the net spin, in electrons, of all the space that is nearer to it than to any other atom, so a vacancy's is shared among its neighbours. The parts by angular momentum are those within its PAW sphere, which misses much of a diffuse orbital and can take in some of a neighbour's. Places are in Å from the defect's middle. They and the axes are in the Cartesian frame of the primitive cell below. A small v is a vacancy.", "structure_in_HSE06": {"in_words": "One Ca lies on a 6-fold site of Ga, with 5 O at 2.16 to 2.34 Å and 1 C at 2.58 Å. One C lies 0.88 Å from a 3-fold site of O, with 1 O at 1.42 Å, 2 Ga at 1.95 to 2.06 Å and 1 Ca at 2.58 Å. Those two atoms are 2.58 Å apart. Of the host's other atoms, these have drawn apart: Ga–O from 1.94 to 2.98 Å.", "atoms_as_element_x_y_z_spin": ["Ca -0.45 1.00 0.68 0.04", "C 0.45 -1.00 -0.68 0.71", "O 1.73 -1.46 -1.09 0.13", "Ga -0.60 -0.48 -2.23 0.01", "Ga -0.42 -2.05 0.86 0.01", "O -2.59 1.05 0.41 0.00", "O -0.01 2.82 -0.47 0.00", "O 1.59 1.05 1.62 0.01", "O -0.61 -0.62 2.31 0.00", "O -0.62 2.72 2.26 0.00", "O -0.14 -3.62 -0.32 0.03"]}, "spin_on_all_atoms_by_element": {"HSE06": {"C": 0.71, "Ca": 0.04, "Ga": 0.03, "O": 0.21}, "DD-PBE0": {"C": 0.72, "Ca": 0.04, "Ga": 0.03, "O": 0.21}, "r²SCAN": {"C": 0.71, "Ca": 0.04, "Ga": 0.03, "O": 0.22}, "PBEsol": {"C": 0.66, "Ca": 0.04, "Ga": 0.05, "O": 0.25}}, "isotopes": {"¹³C": {"I": "1/2", "γ/2π_MHz/T": 10.708, "natural_abundance_percent": 1.07, "tests_on_radicals": {"with s-like spin": {"all_electron_a_in_HSE06_MHz": 288, "VASP's_error_percent": {"HSE06": 1, "r²SCAN": 9, "PBEsol": 5}}, "with pure p spin": {"all_electron_a_in_HSE06_MHz": 83.2, "VASP's_error_percent": {"HSE06": 5, "r²SCAN": 40, "PBEsol": 19}}, "VASP's_error_in_b_in_HSE06_percent": 3}}, "⁴³Ca": {"I": "7/2", "γ/2π_MHz/T": -2.869, "Q_barn": -0.0408, "natural_abundance_percent": 0.135, "tests_on_radicals": {"with s-like spin": {"all_electron_a_in_HSE06_MHz": -299, "VASP's_error_percent": {"HSE06": 2, "r²SCAN": 3, "PBEsol": 3}}, "VASP's_error_in_b_in_HSE06_percent": -3}}, "⁶⁹Ga": {"I": "3/2", "γ/2π_MHz/T": 10.248, "Q_barn": 0.171, "natural_abundance_percent": 60.108, "tests_on_radicals": {"with s-like spin": {"all_electron_a_in_HSE06_MHz": 1783, "VASP's_error_percent": {"HSE06": -1, "r²SCAN": -3, "PBEsol": 0}}, "with pure p spin": {"all_electron_a_in_HSE06_MHz": -310, "VASP's_error_percent": {"HSE06": 22, "r²SCAN": 31, "PBEsol": 5}}, "VASP's_error_in_b_in_HSE06_percent": -2}}, "¹⁷O": {"I": "5/2", "γ/2π_MHz/T": -5.774, "Q_barn": -0.0256, "natural_abundance_percent": 0.038, "tests_on_radicals": {"with s-like spin": {"all_electron_a_in_HSE06_MHz": -275, "VASP's_error_percent": {"HSE06": 3, "r²SCAN": 15, "PBEsol": 6}}, "with pure p spin": {"all_electron_a_in_HSE06_MHz": -58.8, "VASP's_error_percent": {"HSE06": 5, "r²SCAN": 69, "PBEsol": 19}}, "VASP's_error_in_b_in_HSE06_percent": 2}}}, "about_the_shells": "No symmetry was imposed on the runs. The approximate point group has those of the crystal's operations that keep the nearby atoms within 0.07 Å (0.2 Å in a flexible network, if its bonds match), and the main spins and their couplings within 15%, in HSE06 or on a mesh if one was run. Spins and tensors are averaged over it, since the supercell and its k-point often have less symmetry than the defect. Where they split like nuclei by more than that, the group found is too low. A shell is the nuclei of one element that lie about as far from the defect's middle and whose principal values match within about 5% of the largest, by symmetry or by chance. Its values are their mean, and its place, neighbours and axis are those of one of them. Only the defect's own atoms, those with the most spin and the most strongly coupled are given, and none that lies nearly as close to the defect's image in the next cell. The values are for one frozen structure, whose spin can be gathered on fewer atoms than ESR finds. A real centre that hops or tunnels between like distortions shows their average, and one on another of the host's sites may differ.", "approximate_point_group": "C1", "shells": [{"nucleus": "¹³C", "count": 1, "role": "the defect's own and the one with the most spin in HSE06", "place_Å": "0.45 -1.00 -0.68", "neighbours": "1 O at 1.42 Å, 2 Ga at 1.95 to 2.06 Å and 1 Ca at 2.58 Å", "spin_on_each_atom": {"HSE06": 0.713, "DD-PBE0": 0.716, "r²SCAN": 0.715, "PBEsol": 0.655}, "spin_in_its_sphere_in_HSE06": {"s": 0.026, "p": 0.361}, "isotropic_a_MHz": {"HSE06": 95.3, "DD-PBE0": 96.9, "r²SCAN": 163, "PBEsol": 72.0}, "core's_part_of_a_in_HSE06_MHz": -77.8, "axial_b_MHz": {"HSE06": 67.4, "DD-PBE0": 67.6, "r²SCAN": 70.0, "PBEsol": 61.4}, "principal_values_in_HSE06_MHz": [230, 30.6, 25.2], "axis_of_b_in_HSE06": "0.37 0.86 0.36"}, {"nucleus": "⁴³Ca", "count": 1, "role": "the defect's own", "place_Å": "-0.45 1.00 0.68", "from_the_nearest_atom_with_the_most_spin_Å": 2.58, "neighbours": "5 O at 2.16 to 2.34 Å and 1 C at 2.58 Å", "spin_on_each_atom": {"HSE06": 0.039, "DD-PBE0": 0.039, "r²SCAN": 0.038, "PBEsol": 0.042}, "spin_in_its_sphere_in_HSE06": {"s": 0.008, "p": 0.004, "d": 0.015}, "isotropic_a_MHz": {"HSE06": -19.4, "DD-PBE0": -19.4, "r²SCAN": -18.9, "PBEsol": -18.2}, "axial_b_MHz": {"HSE06": -2.64, "DD-PBE0": -2.64, "r²SCAN": -2.64, "PBEsol": -2.62}, "principal_values_in_HSE06_MHz": [-24.7, -16.8, -16.7], "axis_of_b_in_HSE06": "-0.48 0.65 0.59", "quadrupole_coupling_eQVzz/h_MHz": {"HSE06": -5.4, "DD-PBE0": -5.42, "r²SCAN": -5.41, "PBEsol": -5.28}, "η_in_HSE06": 0.34}, {"nucleus": "⁶⁹Ga", "count": 1, "place_Å": "-0.60 -0.48 -2.23", "from_the_nearest_atom_with_the_most_spin_Å": 1.95, "neighbours": "3 O at 1.84 to 1.87 Å and 1 C at 1.95 Å", "spin_on_each_atom": {"HSE06": 0.013, "DD-PBE0": 0.013, "r²SCAN": 0.01, "PBEsol": 0.017}, "spin_in_its_sphere_in_HSE06": {"s": -0.005, "p": -0.001, "d": 0.012}, "isotropic_a_MHz": {"HSE06": -106, "DD-PBE0": -108, "r²SCAN": -115, "PBEsol": -79.8}, "axial_b_MHz": {"HSE06": 8.94, "DD-PBE0": 8.98, "r²SCAN": 9.08, "PBEsol": 8.49}, "principal_values_in_HSE06_MHz": [-119, -112, -88.5], "axis_of_b_in_HSE06": "-0.22 0.90 -0.37", "quadrupole_coupling_eQVzz/h_MHz": {"HSE06": -35.5, "DD-PBE0": -35.7, "r²SCAN": -34.3, "PBEsol": -32.5}, "η_in_HSE06": 0.4}, {"nucleus": "¹⁷O", "count": 1, "place_Å": "1.73 -1.46 -1.09", "from_the_nearest_atom_with_the_most_spin_Å": 1.42, "neighbours": "1 C at 1.42 Å and 2 Ga at 1.91 to 2.18 Å", "spin_on_each_atom": {"HSE06": 0.13, "DD-PBE0": 0.129, "r²SCAN": 0.13, "PBEsol": 0.144}, "spin_in_its_sphere_in_HSE06": {"s": 0.003, "p": 0.099}, "isotropic_a_MHz": {"HSE06": -17.5, "DD-PBE0": -17.7, "r²SCAN": -29.4, "PBEsol": -7.88}, "core's_part_of_a_in_HSE06_MHz": 18.7, "axial_b_MHz": {"HSE06": -23.5, "DD-PBE0": -23.5, "r²SCAN": -22.6, "PBEsol": -24.6}, "principal_values_in_HSE06_MHz": [-64.5, 6.96, 5.2], "axis_of_b_in_HSE06": "0.35 0.85 0.40", "quadrupole_coupling_eQVzz/h_MHz": {"HSE06": -7.47, "DD-PBE0": -7.49, "r²SCAN": -7.49, "PBEsol": -6.87}, "η_in_HSE06": 0.52}, {"nucleus": "⁶⁹Ga", "count": 1, "place_Å": "-0.42 -2.05 0.86", "from_the_nearest_atom_with_the_most_spin_Å": 2.06, "neighbours": "5 O at 1.99 to 2.08 Å and 1 C at 2.06 Å", "spin_on_each_atom": {"HSE06": 0.006, "DD-PBE0": 0.006, "r²SCAN": 0.003, "PBEsol": 0.009}, "spin_in_its_sphere_in_HSE06": {"s": -0.003, "d": 0.005}, "isotropic_a_MHz": {"HSE06": -53.4, "DD-PBE0": -55.3, "r²SCAN": -69.1, "PBEsol": -26.3}, "axial_b_MHz": {"HSE06": 5.95, "DD-PBE0": 5.98, "r²SCAN": 5.63, "PBEsol": 5.57}, "principal_values_in_HSE06_MHz": [-61.3, -57.4, -41.5], "axis_of_b_in_HSE06": "-0.11 -0.03 0.99", "quadrupole_coupling_eQVzz/h_MHz": {"HSE06": -27.6, "DD-PBE0": -27.8, "r²SCAN": -26.8, "PBEsol": -25.1}, "η_in_HSE06": 0.61}, {"nucleus": "¹⁷O", "count": 1, "place_Å": "-0.14 -3.62 -0.32", "from_the_nearest_atom_with_the_most_spin_Å": 2.71, "neighbours": "3 Ga at 1.83 to 1.99 Å", "spin_on_each_atom": {"HSE06": 0.029, "DD-PBE0": 0.029, "r²SCAN": 0.031, "PBEsol": 0.033}, "spin_in_its_sphere_in_HSE06": {"s": 0.003, "p": 0.021}, "isotropic_a_MHz": {"HSE06": -23.5, "DD-PBE0": -23.4, "r²SCAN": -24.2, "PBEsol": -24.2}, "core's_part_of_a_in_HSE06_MHz": 3.33, "axial_b_MHz": {"HSE06": -4.75, "DD-PBE0": -4.73, "r²SCAN": -5.04, "PBEsol": -5.04}, "principal_values_in_HSE06_MHz": [-33.0, -18.9, -18.5], "axis_of_b_in_HSE06": "-0.11 0.99 -0.09", "quadrupole_coupling_eQVzz/h_MHz": {"HSE06": 4.75, "DD-PBE0": 4.74, "r²SCAN": 4.6, "PBEsol": 4.72}, "η_in_HSE06": 0.84}, {"nucleus": "¹⁷O", "count": 1, "place_Å": "-1.64 -1.99 -2.48", "from_the_nearest_atom_with_the_most_spin_Å": 2.93, "neighbours": "3 Ga at 1.84 to 1.91 Å", "spin_on_each_atom": {"HSE06": 0.026, "DD-PBE0": 0.026, "r²SCAN": 0.027, "PBEsol": 0.03}, "spin_in_its_sphere_in_HSE06": {"s": 0.002, "p": 0.019}, "isotropic_a_MHz": {"HSE06": -20.4, "DD-PBE0": -20.4, "r²SCAN": -21.5, "PBEsol": -22.6}, "core's_part_of_a_in_HSE06_MHz": 3.06, "axial_b_MHz": {"HSE06": -4.36, "DD-PBE0": -4.34, "r²SCAN": -4.67, "PBEsol": -4.69}, "principal_values_in_HSE06_MHz": [-29.2, -16.2, -16.0], "axis_of_b_in_HSE06": "0.69 0.34 0.64", "quadrupole_coupling_eQVzz/h_MHz": {"HSE06": 6.6, "DD-PBE0": 6.58, "r²SCAN": 6.45, "PBEsol": 6.51}, "η_in_HSE06": 0.13}, {"nucleus": "⁶⁹Ga", "count": 1, "place_Å": "-0.49 -5.06 0.86", "from_the_nearest_atom_with_the_most_spin_Å": 4.45, "neighbours": "6 O at 1.90 to 2.08 Å", "spin_on_each_atom": {"HSE06": 0.002, "DD-PBE0": 0.002, "r²SCAN": 0.003, "PBEsol": 0.003}, "spin_in_its_sphere_in_HSE06": {"s": 0.001, "p": 0.001, "d": 0.001}, "isotropic_a_MHz": {"HSE06": 20.6, "DD-PBE0": 20.0, "r²SCAN": 25.6, "PBEsol": 34.8}, "axial_b_MHz": {"HSE06": 1.31, "DD-PBE0": 1.3, "r²SCAN": 1.44, "PBEsol": 1.53}, "principal_values_in_HSE06_MHz": [23.3, 19.4, 19.3], "axis_of_b_in_HSE06": "-0.26 -0.66 0.71", "quadrupole_coupling_eQVzz/h_MHz": {"HSE06": -11.5, "DD-PBE0": -11.6, "r²SCAN": -11.0, "PBEsol": -10.6}, "η_in_HSE06": 0.56}], "agreement_between_methods": {"about": "Each is against HSE06. The overlap is 1 − Σ|s − s′|/Σ(|s| + |s′|) over all atoms, and is 1 where their spins are the same. The counts and the mean are over the shells above that have a principal value of 5 MHz or more in HSE06, and the mean is of the changes' sizes, in the principal value whose axis lies nearest to that of HSE06's largest. DD-PBE0 has nearly HSE06's share of exact exchange in this host, so their agreement is little test.", "DD-PBE0": {"overlap_of_the_atoms'_spins": 1.0, "shells_with_the_same_sign_of_a": "8 of 8", "same_strongest_shell": true, "mean_change_in_the_largest_principal_value_percent": 1}, "r²SCAN": {"overlap_of_the_atoms'_spins": 0.99, "shells_with_the_same_sign_of_a": "8 of 8", "same_strongest_shell": true, "mean_change_in_the_largest_principal_value_percent": 14}, "PBEsol": {"overlap_of_the_atoms'_spins": 0.94, "shells_with_the_same_sign_of_a": "8 of 8", "same_strongest_shell": true, "mean_change_in_the_largest_principal_value_percent": 22}}, "host_crystal": {"space_group": "C2/m", "primitive_cell_Å": ["0.0000 3.0398 0.0000", "-1.3888 0.0000 5.6410", "6.1283 -1.5199 0.0022"], "supercell_matrix": [[-2, -2, -1], [-4, 1, 0], [1, -1, -2]], "nearest_image_Å": 12.6}, "run_times": ["a rough start in PBEsol or PBEsol+U, an HSE06 relaxation, and the couplings in HSE06 and then in the three other methods, in VASP (170 atoms): 16,380 s on 32 vCPUs (AMD EPYC)."]}